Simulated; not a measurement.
{"formula": "BeZnSn2As4", "space_group": "I-42m", "property": "elastic stiffness", "method": {"name": "r²SCAN, from the stresses under strains of about 1% with the atoms relaxed, at 0 K", "program": "dft", "known_error": "In our tests of r²SCAN on semiconductors and insulators without moments, the bulk modulus was typically 6% from the measured one (167 crystals), and the shear modulus 4%, mostly too high (57)."}, "notes": ["The constants are the independent ones, in Voigt's notation, with x along a and y in the plane of a and b.", "The first three moduli are a polycrystal's, as Hill's means of Reuss's and Voigt's bounds, and they give the sound speeds and the Debye temperature. The hydrostatic bulk modulus is a single crystal's, in the limit of zero pressure. The minimum conductivity is Cahill's estimate of what vibrations alone would carry in the same solid fully disordered, at high temperature, and isn't the crystal's.", "An elastically stable crystal can still have unstable vibrations.", "The values leave out spin–orbit coupling.", "The remaining notes are on the crystal's structure and ground state.", "With spin–orbit coupling a gap in r²SCAN is usually too narrow, so it needn't be nearer the real one than the gap without."], "caution": "The crystal's structure or ground state is in some doubt; see the notes after the results.", "values": {"bulk_modulus_GPa": 65.9, "shear_modulus_GPa": 40.6, "young_modulus_GPa": 101, "poisson_ratio": 0.24, "elastically_stable": true, "elastic_constants_GPa": {"C11": 105, "C12": 46.1, "C13": 47.4, "C33": 100, "C44": 51.9, "C66": 51.4}, "density_g_per_cm3": 5.35, "hydrostatic_bulk_modulus_GPa": 65.9, "bulk_modulus_bounds_GPa": [65.9, 65.9], "shear_modulus_bounds_GPa": [38.9, 42.4], "universal_anisotropy_index": 0.45, "bulk_over_shear_modulus": 1.62, "young_moduli_along_x_y_z_GPa": [76.2, 76.2, 70.4], "linear_compressibilities_along_x_y_z_per_TPa": [4.94, 4.94, 5.31], "longitudinal_sound_speed_km_per_s": 4.74, "transverse_sound_speed_km_per_s": 2.76, "mean_sound_speed_km_per_s": 3.06, "debye_temperature_K": 317, "minimum_lattice_thermal_conductivity_W_per_m_K": 0.69}, "structure": {"cell": {"a": 5.781, "c": 11.359}, "sites": [["Be", "2a", 0, 0, 0], ["Zn", "2b", 0, 0, 0.5], ["Sn", "4d", 0, 0.5, 0.25], ["As", "8i", 0.2364, 0.2364, 0.1066]], "relaxed_in": "r²SCAN", "starting_structure": "a calculated one from the Alexandria database"}, "ground_state": {"method": "r²SCAN", "program": "dft", "energy_above_hull_meV_per_atom": 4, "magnetic_order": "none"}, "notes_on_the_results": {"notes": ["The remaining notes are on the crystal's structure and ground state.", "In r²SCAN, a gap as narrow as this crystal's is often half the real one, or less."]}, "run_times": {"this_property": ["r²SCAN relaxation in a fixed cell for the elastic constants, 4 runs (8 atoms, 245 k-points, 5 steps): 22 to 27 s each on 16 vCPUs (AMD EPYC), summing to 98 s."]}}